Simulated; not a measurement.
{"material": "amorphous SiO₂/largely crystalline HfO₂ with an oxide layer of 75% Ba and 25% Lu", "family": "dipole layers between amorphous silica and largely crystalline hafnia", "design": {"dopant": "Ba", "codopant": "Lu", "share": 25}, "added_cations_1e14_per_cm2": {"Ba": 5.44, "Lu": 1.81}, "method": "Learned potentials made this structure. NEP89 quenched the two films, and PET-MAD relaxed them, and then, with every mass set to 25 u, melted the middle of the stack at 5000 K, held it at 3200 K for 4.5 ps, cooled it to 1400 K in 9 ps and then to 100 K, and relaxed it. r²SCAN at 500 eV (PAW, Γ point, dipole correction) then relaxed it for up to 12 steps, towards 0.12 eV/Å. Atoms tagged 0 stayed where the potentials put them, and those tagged 2 moved as one body. The undoped stacks' and crystalline oxides' values were calculated beforehand in the DFT code, with the same PAW files. A threshold shift is the vacuum step of a blank, which is the same stack with a layer of HfO₂, less this stack's.", "check_against_measurements": "This method missed its check: for six elements, differences between mean shifts were 0.32 V off, where 0.25 was allowed and predicting no change gives 0.44. That supports a large change's direction, and not its size. The other quantities are unchecked. No measured shift was compared for Ba. No measured shift was compared for Lu.", "limits": "There is no silicon channel, gate metal or fixed charge, and the layer was put at the interface by hand. The potentials have no explicit long-range electrostatics. PET-MAD's energies favour large dipoles more than r²SCAN's do, so it probably exaggerates differences between layers. The slab's free faces can set its gap. The melt's height is fixed by an assumed volume for each oxide, which the added thickness mostly repeats.", "note": "This is one small glass. Its step scatters from glass to glass by 0.6 to 1.2 V, depending on the layer, so only the mean of many is a prediction. A state's shares are as the DFT code divides it among the atoms, and another division would give other shares.", "zero_of_the_shifts": "The blank only adds HfO₂ to HfO₂, which should shift nothing, yet its vacuum step lies 0.26 ± 0.05 V from that of the stack with no layer, for an unknown cause. So the zero of these shifts is unsure by about that much, and those from the blank were mostly more negative than the measured ones.", "threshold_shift_of_all_cells_V": {"mean": -1.091, "standard_error": 0.083, "cells": 128, "mean_from_the_stack_with_no_layer": -0.827}, "r2SCAN": {"vacuum_step_hafnia_less_silica_eV": -1.868, "slab_gap_eV": 2.815, "highest_filled_state_shares": {"O": 0.96, "Si": 0.02, "Hf": 0.0, "Ba": 0.02, "Lu": 0.0}, "lowest_empty_state_shares": {"O": 0.39, "Si": 0.0, "Hf": 0.61, "Ba": 0.0, "Lu": 0.0}, "threshold_shift_V": 0.245, "largest_force_left_eV_per_angstrom": 0.106, "dopants": {"Ba": {"effective_coordination_number": 5.77, "oxygen_bond_angstrom": 2.759, "share_of_its_oxygens_on_Si": 0.86, "share_of_its_oxygens_on_Hf": 0.29}, "Lu": {"effective_coordination_number": 4.93, "oxygen_bond_angstrom": 2.215, "share_of_its_oxygens_on_Si": 0.56, "share_of_its_oxygens_on_Hf": 0.44}}, "Si_O_Si_bridges": 38, "oxygens_on_one_Si": 20, "O_O_bonds": 0}, "structure_from_the_learned_potentials": {"cell_angstrom": [10.5, 10.5, 29.0], "elements": "O Si O Si O O O Si Si Si Si O O O O O O O Si O O O O O O O O Si Si O O O Si Si Si Si O O O O O Si O Si Si O O Si O O O Si Si Si O O Si O O O O O O O O O O Si Si O O Si O O O O Hf O Hf O Hf O O O O O O O Hf O O O O Hf O Hf Hf Hf Hf Hf O O O O O O O O Hf Hf O O O O O O O O Hf Hf O O Hf O Hf O O Hf O Hf O Hf O O Hf O Hf O Hf Hf O Hf O O Ba O Ba O Lu O Ba O O O Ba O O Ba Ba Lu O", "tags": "11100011011101111000110011011101001011001111000111100000000100000100000112211211111112122112122122112222121111211122211212222222211211212212112211111111111111111", "positions_angstrom": [[9.884, 10.424, 12.093], [6.666, 0.249, 15.001], [6.59, 2.48, 10.035], [8.991, 2.382, 6.369], [5.299, 9.043, 7.269], [9.316, 6.219, 5.283], [3.601, 1.757, 13.207], [2.15, 5.127, 11.372], [4.609, 7.704, 7.851], [3.468, 5.176, 16.47], [10.058, 1.17, 16.279], [1.624, 10.334, 10.31], [9.418, 9.768, 7.631], [0.828, 5.399, 12.217], [5.581, 6.317, 11.697], [4.373, 5.158, 9.521], [1.952, 4.471, 9.845], [3.86, 3.095, 8.157], [1.38, 1.75, 6.728], [6.755, 5.609, 5.276], [8.323, 7.591, 17.728], [4.702, 7.728, 9.497], [10.026, 8.776, 5.282], [5.055, 3.831, 6.017], [6.363, 1.742, 15.675], [9.613, 5.544, 9.758], [8.08, 2.36, 7.723], [4.495, 6.436, 10.496], [9.274, 10.294, 13.625], [10.186, 0.457, 14.806], [10.437, 7.407, 7.481], [8.923, 2.316, 16.208], [5.292, 5.45, 5.949], [2.692, 6.386, 6.3], [2.601, 0.859, 9.485], [8.342, 5.941, 8.909], [7.779, 4.734, 12.311], [7.036, 5.628, 9.843], [0.071, 2.704, 6.642], [8.96, 0.892, 5.665], [8.285, 4.518, 17.717], [2.58, 2.422, 12.183], [8.045, 7.306, 11.792], [0.483, 9.544, 11.152], [9.948, 10.167, 6.133], [8.339, 5.241, 7.468], [8.464, 3.611, 5.45], [7.504, 1.611, 9.068], [3.054, 6.512, 11.275], [1.014, 8.44, 12.185], [8.684, 0.951, 9.916], [4.161, 2.634, 6.635], [5.199, 0.071, 7.783], [8.218, 5.172, 5.849], [0.951, 0.298, 6.13], [2.693, 2.35, 5.963], [10.4, 7.28, 5.85], [2.547, 5.174, 7.393], [3.906, 0.121, 8.762], [10.104, 8.778, 9.977], [8.208, 7.57, 8.75], [5.4, 6.366, 7.316], [3.919, 6.022, 5.266], [6.625, 0.3, 8.491], [1.715, 1.569, 8.292], [3.027, 1.908, 10.638], [4.995, 1.237, 6.657], [9.597, 8.398, 8.481], [3.162, 4.442, 8.721], [3.12, 7.67, 7.194], [1.366, 6.71, 5.449], [7.225, 5.962, 11.448], [3.663, 2.183, 18.737], [2.03, 9.499, 23.73], [2.031, 6.001, 23.734], [4.312, 5.618, 15.215], [4.492, 4.119, 19.476], [2.028, 2.499, 23.73], [7.281, 2.6, 17.403], [0.289, 5.991, 20.053], [4.851, 0.787, 19.555], [3.711, 9.775, 18.624], [2.577, 7.631, 19.294], [5.536, 5.988, 19.983], [6.348, 0.799, 18.196], [4.435, 4.252, 21.72], [0.357, 7.645, 18.041], [9.684, 4.257, 21.719], [3.181, 7.75, 23.305], [5.737, 9.43, 20.087], [0.39, 9.345, 20.05], [9.688, 7.749, 21.721], [2.501, 4.329, 19.47], [3.177, 0.75, 23.303], [6.956, 0.752, 21.917], [1.706, 5.967, 18.475], [0.595, 9.499, 22.2], [5.846, 6.001, 22.204], [4.522, 7.859, 19.528], [9.507, 7.711, 19.569], [9.681, 0.756, 21.718], [1.71, 4.252, 21.916], [9.721, 9.503, 23.668], [9.719, 2.504, 23.67], [9.735, 0.06, 17.45], [9.723, 6.001, 23.676], [5.309, 10.059, 14.547], [3.92, 5.723, 17.996], [1.739, 9.324, 18.307], [9.485, 4.214, 19.45], [6.96, 4.252, 21.914], [1.328, 0.762, 18.796], [0.338, 2.616, 20.037], [5.837, 7.773, 17.992], [4.431, 0.751, 21.72], [7.282, 6.001, 23.733], [4.472, 9.502, 23.678], [10.466, 6.674, 14.766], [6.963, 5.948, 18.305], [8.427, 0.752, 23.302], [7.49, 9.83, 16.103], [4.472, 5.999, 23.673], [8.431, 7.75, 23.304], [1.715, 7.75, 21.914], [3.177, 4.249, 23.304], [7.279, 2.503, 23.731], [6.962, 7.75, 21.916], [5.842, 2.502, 22.204], [7.281, 9.5, 23.731], [9.865, 0.703, 19.532], [0.966, 1.939, 16.516], [5.843, 9.5, 22.205], [8.552, 2.283, 19.038], [8.442, 9.557, 19.524], [0.592, 2.502, 22.201], [0.398, 4.333, 18.0], [8.429, 4.252, 23.304], [1.706, 0.75, 21.913], [1.744, 2.725, 18.315], [0.594, 6.002, 22.204], [5.686, 2.566, 20.168], [7.134, 9.356, 18.004], [4.437, 7.757, 21.723], [4.469, 2.501, 23.672], [9.752, 3.258, 10.776], [2.026, 6.031, 16.44], [0.368, 4.203, 15.049], [1.602, 9.199, 16.326], [10.052, 8.288, 16.014], [2.944, 3.634, 16.646], [7.278, 9.546, 10.881], [8.249, 5.986, 19.81], [1.03, 2.452, 12.503], [9.202, 8.746, 14.004], [2.963, 7.578, 14.284], [5.909, 4.091, 17.948], [3.118, 4.031, 12.121], [3.525, 1.122, 15.57], [5.757, 3.073, 12.29], [9.98, 7.037, 12.731], [7.748, 0.444, 13.672]]}, "structure_after_r2SCAN": {"cell_angstrom": [10.5, 10.5, 29.0], "elements": "O Si O Si O O O Si Si Si Si O O O O O O O Si O O O O O O O O Si Si O O O Si Si Si Si O O O O O Si O Si Si O O Si O O O Si Si Si O O Si O O O O O O O O O O Si Si O O Si O O O O Hf O Hf O Hf O O O O O O O Hf O O O O Hf O Hf Hf Hf Hf Hf O O O O O O O O Hf Hf O O O O O O O O Hf Hf O O Hf O Hf O O Hf O Hf O Hf O O Hf O Hf O Hf Hf O Hf O O Ba O Ba O Lu O Ba O O O Ba O O Ba Ba Lu O", "tags": "11100011011101111000110011011101001011001111000111100000000100000100000112211211111112122112122122112222121111211122211212222222211211212212112211111111111111111", "positions_angstrom": [[10.237, 10.343, 11.838], [7.054, -0.051, 14.593], [6.683, 2.446, 10.143], [8.991, 2.382, 6.369], [5.299, 9.043, 7.269], [9.316, 6.219, 5.283], [3.807, 1.596, 13.028], [2.241, 4.991, 11.343], [4.609, 7.704, 7.851], [4.034, 4.723, 15.886], [10.525, 0.825, 15.838], [1.818, 10.106, 10.157], [9.418, 9.768, 7.631], [0.888, 5.154, 12.125], [5.6, 6.276, 11.697], [4.403, 5.129, 9.482], [1.973, 4.398, 9.826], [3.86, 3.095, 8.157], [1.38, 1.75, 6.728], [6.755, 5.609, 5.276], [8.902, 7.229, 17.237], [4.701, 7.706, 9.503], [10.026, 8.776, 5.282], [5.055, 3.831, 6.017], [6.685, 1.396, 15.311], [9.57, 5.555, 9.847], [8.08, 2.36, 7.723], [4.547, 6.385, 10.457], [9.65, 10.062, 13.309], [10.711, 0.039, 14.441], [10.437, 7.407, 7.481], [9.329, 1.893, 15.704], [5.292, 5.45, 5.949], [2.692, 6.386, 6.3], [2.607, 0.809, 9.43], [8.342, 5.941, 8.909], [7.938, 4.833, 12.262], [7.005, 5.614, 9.8], [0.071, 2.704, 6.642], [8.96, 0.892, 5.665], [8.868, 4.093, 17.209], [2.704, 2.31, 12.131], [8.002, 7.374, 11.646], [0.717, 9.31, 11.01], [9.948, 10.167, 6.133], [8.339, 5.241, 7.468], [8.464, 3.611, 5.45], [7.521, 1.596, 9.081], [3.117, 6.392, 11.269], [1.196, 8.177, 12.022], [8.724, 0.898, 9.872], [4.161, 2.634, 6.635], [5.199, 0.071, 7.783], [8.218, 5.172, 5.849], [0.951, 0.298, 6.13], [2.693, 2.35, 5.963], [10.4, 7.28, 5.85], [2.547, 5.174, 7.393], [3.906, 0.121, 8.762], [10.233, 8.608, 9.923], [8.208, 7.57, 8.75], [5.4, 6.366, 7.316], [3.919, 6.022, 5.266], [6.625, 0.3, 8.491], [1.715, 1.569, 8.292], [2.971, 1.865, 10.568], [4.995, 1.237, 6.657], [9.597, 8.398, 8.481], [3.162, 4.442, 8.721], [3.12, 7.67, 7.194], [1.366, 6.71, 5.449], [7.258, 5.987, 11.384], [4.234, 1.752, 18.207], [2.637, 9.056, 23.169], [2.638, 5.558, 23.173], [4.944, 5.053, 14.64], [5.064, 3.703, 18.918], [2.635, 2.056, 23.169], [7.778, 2.187, 16.967], [0.9, 5.575, 19.505], [5.406, 0.364, 19.025], [4.315, 9.338, 18.057], [3.166, 7.19, 18.756], [6.13, 5.556, 19.424], [6.951, 0.393, 17.769], [5.042, 3.808, 21.16], [0.949, 7.226, 17.493], [10.292, 3.814, 21.158], [3.788, 7.307, 22.745], [6.33, 8.977, 19.51], [1.002, 8.912, 19.508], [10.295, 7.306, 21.16], [3.092, 3.942, 18.931], [3.784, 0.306, 22.742], [7.563, 0.309, 21.356], [2.287, 5.559, 17.871], [1.202, 9.056, 21.64], [6.453, 5.558, 21.644], [5.1, 7.394, 18.96], [10.113, 7.29, 19.038], [10.289, 0.313, 21.157], [2.317, 3.808, 21.355], [10.328, 9.06, 23.108], [10.326, 2.061, 23.109], [10.19, -0.313, 16.98], [10.33, 5.558, 23.115], [5.769, 9.762, 13.938], [4.465, 5.323, 17.411], [2.34, 8.893, 17.786], [10.074, 3.806, 18.921], [7.567, 3.809, 21.354], [1.91, 0.327, 18.238], [0.947, 2.195, 19.495], [6.406, 7.33, 17.43], [5.038, 0.308, 21.159], [7.889, 5.558, 23.172], [5.079, 9.059, 23.117], [10.483, 6.312, 14.446], [7.572, 5.543, 17.758], [9.034, 0.308, 22.741], [7.812, 9.476, 15.676], [5.079, 5.556, 23.113], [9.038, 7.307, 22.744], [2.322, 7.307, 21.353], [3.785, 3.806, 22.743], [7.886, 2.06, 23.17], [7.569, 7.306, 21.355], [6.449, 2.059, 21.643], [7.888, 9.057, 23.17], [10.441, 0.279, 19.0], [1.397, 1.619, 16.088], [6.45, 9.057, 21.644], [9.144, 1.885, 18.559], [9.044, 9.129, 19.063], [1.199, 2.058, 21.64], [0.974, 3.953, 17.478], [9.036, 3.808, 22.743], [2.313, 0.307, 21.353], [2.313, 2.324, 17.808], [1.201, 5.559, 21.644], [6.271, 2.147, 19.607], [7.668, 8.946, 17.581], [5.044, 7.314, 21.162], [5.076, 2.058, 23.112], [9.87, 3.118, 10.672], [2.621, 5.633, 15.805], [0.66, 3.938, 14.66], [2.203, 8.818, 15.823], [10.471, 7.985, 15.553], [3.486, 3.214, 16.166], [7.168, 9.646, 10.99], [8.843, 5.575, 19.281], [1.175, 2.342, 12.54], [9.45, 8.524, 13.65], [3.618, 7.315, 13.884], [6.469, 3.724, 17.402], [3.234, 3.928, 12.092], [3.891, 0.623, 15.216], [5.898, 3.2, 12.548], [9.992, 6.779, 12.396], [8.185, 0.309, 13.394]]}, "run_times": ["melt and quench of 2 cells with the learned potential PET-MAD, 64 runs (161 atoms): 1,954 to 5,116 s each on 4 vCPUs (AMD EPYC, Intel Xeon).", "r²SCAN relaxation, 128 runs (161 atoms): 110 to 1,022 s each on 16 vCPUs (AMD EPYC, Intel Xeon).", "HSE06 single point, 4 runs (161 atoms): 421 to 685 s each on 16 vCPUs (AMD EPYC, Intel Xeon)."]}